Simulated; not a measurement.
{"formula": "Ca5Ga2Sn", "space_group": "I4/mcm", "property": "magnetic moments under pressure", "method": {"name": "r²SCAN, from cells of slightly less and more volume with the shape and atoms relaxed, at 0 K", "program": "dft", "known_error": "In our tests of r²SCAN on three strongly magnetic metals, the net moment's fall with pressure was within 12% of the measured one in two of them, but three times too small in YFe₂, and in 29 crystals whose d ln m/d ln V was 1 or more, another meta-GGA found no magnetic order in half, and typically differed by a factor of two in the rest."}, "notes": ["The values leave out spin–orbit coupling."], "caution": "The crystal's structure or ground state is in some doubt; see the notes after the results.", "values": {"log_moment_slope_with_log_volume": 0.36, "hydrostatic_bulk_modulus_GPa": 33.6}, "structure": {"cell": {"a": 8.059, "c": 14.741}, "sites": [["Ca", "4c", 0, 0, 0], ["Ca", "16l", 0.1804, 0.6804, 0.1373], ["Ga", "8h", 0.3904, 0.8904, 0], ["Sn", "4a", 0, 0, 0.25]], "relaxed_in": "r²SCAN", "starting_structure": "a calculated one from the Alexandria database"}, "ground_state": {"method": "r²SCAN", "program": "dft", "energy_above_hull_meV_per_atom": 1, "magnetic_order": "antiferromagnetic", "kind_of_order_is_decided_in_this_method": false}, "notes_on_the_results": {"notes": ["With 2% less and more volume (steps of 0.02 in ln V), and the shape and atoms relaxed, in the same magnetic order, the pressure changes by +0.70 and −0.64 GPa, which is a bulk modulus of 33.6 GPa. Each 1% of volume changes a by 0.29% and c by 0.42%.", "The integral of the spin density's size, which is 0.13 μB per atom, changes by −0.80% when squeezed and by +0.65% when stretched, so d ln m/d ln V is 0.36.", "The remaining notes are on the crystal's structure and ground state.", "The magnetic order is undecided, since the lowest states are too close to rank with confidence. Only some starts reach its moments, and DFT often gives such a metal moments that the real one lacks, so this one's may not be real."]}, "run_times": {"this_property": ["r²SCAN relaxation in a fixed cell, 5 runs (32 atoms, 100 k-points, spin-polarised): from 47 s (1 step) to 2.3 min (4 steps) on 16 vCPUs (AMD EPYC), summing to 7.6 min."]}}